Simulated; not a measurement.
{"formula": "Te2Se", "space_group": "P-3m1", "property": "electric field gradients and quadrupole couplings", "method": {"name": "r²SCAN+rVV10", "program": "dft", "known_error": "In our tests on 74 crystals, 83 quadrupole couplings of various elements lay typically 10% from the measured ones, and within 25% four times in five, though small ones can be far off."}, "notes": ["The gradients are for atoms at rest. Vzz is the tensor's principal value of largest size.", "Spin–orbit coupling is left out, which can move the gradients at and beside Te. In our tests it moved some heavy elements' by next to nothing, and Bi's in Bi₂Se₃ by over half."], "caution": "Some of these results are doubtful; see the notes after them.", "structure": {"cell": {"a": 4.173, "c": 5.632}, "sites": [["Te", "2d", "1/3", "2/3", 0.3346], ["Se", "1a", 0, 0, 0]], "relaxed_in": "r²SCAN+rVV10", "starting_structure": "a calculated one from the Alexandria database"}, "values": {"sites": {"Te": {"Vzz_1e21_V_per_m2": 7.94, "asymmetry": 0.0}, "Se": {"Vzz_1e21_V_per_m2": 6.39, "asymmetry": 0.0, "Vzz_axis": "along c"}}}, "ground_state": {"method": "r²SCAN+rVV10", "program": "dft", "energy_above_hull_meV_per_atom": 83, "magnetic_order": "none"}, "notes_on_the_results": {"notes": ["By Löwdin's projections, Se's p orbital along the axis of Vzz holds 1.43 electrons, and the two across it 1.49 each on average. These counts move charge from anions to cations, so they compare only between sites with like neighbours, and to about 0.03 electron. In our tests an imbalance of under 0.2 electron followed the gradient poorly.", "At Te, a coarser mesh of k-points may change the gradient by up to a quarter, or by 0.04 × 10²¹ V/m² where it is small.", "The remaining notes are on the crystal's structure and ground state.", "The crystal lies 83 meV per atom above another structure of this formula, one from our own calculations in space group C2, whose strongest bonds, judged by their lengths, form chains."]}, "run_times": {"this_property": ["r²SCAN+rVV10 single point with electric field gradients, 2 runs (3 atoms): 7 s (6,000 k-points) and 14 s (13,122 k-points) on 16 vCPUs (AMD EPYC).", "r²SCAN+rVV10 single point (3 atoms, 2,916 k-points): 17 s on 4 vCPUs (AMD EPYC).", "Together these used 6.7 vCPU-minutes."]}}